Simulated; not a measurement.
{"formula": "Na3LaSc2Te6", "space_group": "C2/m", "property": "Bader charges", "method": {"name": "r²SCAN+rVV10, with Bader's analysis of the density", "program": "our DFT code", "known_error": "In our tests on over 100 crystals, our DFT code's and VASP's mean charges of an element differed by 0.01 e in the median, and by about 0.3 e at most, in perchlorates, where our DFT code's match a calculation with all the electrons."}, "notes": ["A Bader charge is not an oxidation state: in a salt it's usually smaller, and in an alloy it also counts how the atoms share the space.", "Our own script averages the atoms' charges, and gives any maximum of the density on a bond between two like atoms of a non-metal or metalloid to those atoms.", "The values leave out spin–orbit coupling.", "The remaining notes are on the crystal's structure and ground state.", "The gap in r²SCAN+rVV10 is typically 20 to 30% too narrow, by our tests.", "With spin–orbit coupling a gap in r²SCAN+rVV10 is usually too narrow, so it needn't be nearer the real one than the gap without."], "structure": {"cell": {"a": 7.538, "b": 13.07, "c": 7.823, "beta": 108.93}, "sites": [["Na", "2a", 0, 0, 0], ["Na", "4g", 0, 0.3412, 0], ["La", "2d", 0, 0.5, 0.5], ["Sc", "4h", 0, 0.1681, 0.5], ["Te", "4i", 0.2201, 0, 0.729], ["Te", "8j", 0.2443, 0.1782, 0.2695]], "relaxed_in": "r²SCAN+rVV10", "starting_structure": "a calculated one from the Alexandria database"}, "values": {"mean_charges_e": {"Na": 0.85, "La": 1.73, "Sc": 1.72, "Te": -1.29}, "mean_basin_volumes_Å3": {"Na": 10.1, "La": 22.9, "Sc": 12.1, "Te": 47.8}}, "ground_state": {"method": "r²SCAN+rVV10", "program": "our DFT code", "energy_above_hull_meV_per_atom": 17, "magnetic_order": "none"}, "run_times": {"this_property": ["Our DFT code, r²SCAN+rVV10 single point with Bader charges (12 atoms, 108 k-points): 13 s on 16 vCPUs (Intel Xeon)."]}}